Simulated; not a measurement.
{"formula": "Fe2GeO4", "space_group": "I4_1/a", "property": "a calculation that gave no result", "of": {"calculation": "the electrons' response", "settings": {"functional": "hse06"}}, "method": {"name": "the electrons' response in HSE06, for the crystal as relaxed in r²SCAN+U (U = 2.5 eV on Fe)", "program": "dft"}, "notes": ["The remaining notes are on the crystal's structure and ground state.", "In our tests on oxides, the gap in r²SCAN with a U missed measured ones by 0.5 eV on average, and was about as often too wide as too narrow.", "r²SCAN+U can choose the wrong magnetic order, or give one to a crystal that really has none.", "With a U, an order of the d orbitals can distort a crystal far more than it really does."], "caution": "The crystal's structure or ground state is in some doubt; see the notes after the results.", "structure": {"origin_choice": 2, "cell": {"a": 5.953, "c": 8.469}, "sites": [["Fe", "8c", 0, 0, 0], ["Ge", "4b", 0, 0.25, 0.625], ["O", "16f", 0.0054, 0.0062, 0.7463]], "relaxed_in": "r²SCAN+U (U = 2.5 eV on Fe)", "starting_structure": "a measured one from the Crystallography Open Database"}, "ground_state": {"method": "r²SCAN+U", "program": "dft", "energy_above_hull_meV_per_atom": 0, "magnetic_order": "antiferromagnetic"}, "notes_on_the_results": {"notes": ["The electrons, or their response, did not reach self-consistency.", "The remaining notes are on the crystal's structure and ground state.", "The crystal's structure is within 0.1 Å of space group Fd-3m.", "The crystal's relaxation began in space group Fd-3m with 14 atoms in the primitive cell, and didn't keep that symmetry.", "Learned potentials relaxed some other structures of this formula and put them higher, and DFT didn't calculate them, so one may still be lower.", "The lowest calculated mixture of competing phases rests on the fitted energy of Fe, with which that metal's compounds are usually off by 0.1 eV for each of its atoms, and seldom by over 0.3. Alloys and other metal-rich compounds of Fe are left out in r²SCAN+U, and one of them might lower the mixture."]}, "run_times": {"this_calculation": ["HSE06 single point (28 atoms, 18 k-points, spin-polarised): 9.5 min on 16 vCPUs (AMD EPYC).", "HSE06 DFPT permittivity and Born charges with their ground state, stopped by an error, 2 runs (28 atoms, 18 k-points, spin-polarised): 16 to 17 min each on 32 vCPUs (AMD EPYC).", "Together these used 20 vCPU-hours."]}}